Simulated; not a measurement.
{"formula": "LaTiIr", "space_group": "P4/nmm", "property": "Bader charges", "method": {"name": "r²SCAN, with Bader's analysis of the density", "program": "our DFT code", "known_error": "In our tests on over 100 crystals, our DFT code's and VASP's mean charges of an element differed by 0.01 e in the median, and by about 0.3 e at most, in perchlorates, where our DFT code's match a calculation with all the electrons."}, "notes": ["A Bader charge is not an oxidation state: in a salt it's usually smaller, and in an alloy it also counts how the atoms share the space.", "Our own script averages the atoms' charges, and gives any maximum of the density on a bond between two like atoms of a non-metal or metalloid to those atoms.", "Electrons between the atoms, as in an electride, count as an atom's unless the density has a maximum there.", "The values leave out spin–orbit coupling."], "structure": {"origin_choice": 2, "cell": {"a": 4.482, "c": 6.667}, "sites": [["La", "2c", 0.25, 0.25, 0.3661], ["Ti", "2a", 0.75, 0.25, 0], ["Ir", "2c", 0.25, 0.25, 0.8108]], "relaxed_in": "r²SCAN", "starting_structure": "a calculated one from the Alexandria database"}, "values": {"mean_charges_e": {"La": 1.18, "Ti": 1.33, "Ir": -2.51}, "mean_basin_volumes_Å3": {"La": 24.3, "Ti": 10.9, "Ir": 31.8}}, "ground_state": {"method": "r²SCAN", "program": "our DFT code", "energy_above_hull_meV_per_atom": 15, "magnetic_order": "none"}, "run_times": {"this_property": ["Our DFT code, r²SCAN single point with Bader charges (6 atoms, 640 k-points): 19 s on 4 vCPUs (AMD EPYC)."]}}